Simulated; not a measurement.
{"formula": "YSb2", "space_group": "C2/m", "property": "optical response and colour of a metal", "method": {"name": "r²SCAN+rVV10", "program": "dft", "known_error": "In our tests on 21 metals, its reflectance near 633 nm missed the measured one by 4 percentage points in the median, but by 19 to 28 in copper, TiN and AuAl₂, and in an earlier test by 38 in VN."}, "notes": ["The spectrum is that of independent particles, without local fields or spin–orbit coupling. The free electrons' damping isn't calculated, but taken as 0.1 eV. The transitions between bands are smeared by 0.1 eV, and their lifetimes, which would smooth peaks and dips, are left out.", "A reflectance is a flat surface's at normal incidence, and the colour is that of its mirror reflection in daylight. They and ε are means over polarisations. The film is free-standing and has that mean ε, and the sunlight is AM1.5G. The sphere is far smaller than the wavelength, and a value for a range is a mean over photon energy. The dip is the lowest clear local minimum from 390 to 750 nm, and its place is only rough.", "The lowest plasmon is taken as the first energy at which ε₁ rises through zero with an ε₂ under 2, or under 5 if that zero is sharp. The strongest peak of energy loss can lie far higher. Over 8 eV ε₁ often grazes zero, so the plasmon can be many eV wide, and another zero could have counted. Its energy hasn't been tested against measurement."], "values": {"unscreened_plasma_energy_of_free_electrons_eV": 4.32, "least_unscreened_plasma_energy_over_polarisations_eV": 1.65, "polarisation_of_plasmon_and_onset": "in the direction in which the crystal conducts best", "lowest_plasmon_eV": 15.29, "interband_onset_eV": null, "reflectance_percent": {"450 nm": 44, "550 nm": 42, "633 nm": 46, "650 nm": 47}, "permittivity_at_633_nm": {"ε1": 2.8, "ε2": 12}, "dip_in_reflectance": {"wavelength_nm": 520, "reflectance_percent": 41}, "interband_ε2": {"0.5 eV": 43, "0.75 eV": 27, "1 eV": 24, "1.25 eV": 19, "1.5 eV": 15, "2 eV": 12, "3 eV": 16, "5 eV": 9.5}, "colour_CIELAB": {"L*": 72, "a*": 4, "b*": -1, "C*": 4}, "sunlight_absorbed_by_an_opaque_piece_percent": 45, "daylight_through_a_10_nm_film_percent": 35, "width_of_hyperbolic_range_eV": 0.38, "absorption_of_a_small_sphere_in_water_um2_per_um3": {"400 to 700 nm": 15, "700 to 1350 nm": 5.8}, "mean_interband_ε2_from_800_to_2500_nm": 24}, "structure": {"cell": {"a": 6.007, "b": 6.147, "c": 9.076, "beta": 99.45}, "sites": [["Y", "4i", 0.2008, 0, 0.722], ["Sb", "4g", 0, 0.2477, 0], ["Sb", "4i", 0.3287, 0, 0.3732]], "relaxed_in": "r²SCAN+rVV10", "starting_structure": "a calculated one from the Alexandria database"}, "ground_state": {"method": "r²SCAN+rVV10", "program": "dft", "energy_above_hull_meV_per_atom": 48, "magnetic_order": "none"}, "notes_on_the_results": {"notes": ["The free electrons' plasma energy is 4.32 eV (5.5 along b, 4.8 at 6° from a and 1.7 nearly perpendicular to the ab plane). The plasmon is given for light polarised in the direction in which the crystal conducts best. That polarisation's ε₁ first rises through zero at 1.98 eV, but with an ε₂ of 9.8 that is too damped to count as a plasmon. The lowest zero that is sharp, or has little loss, is the plasmon at 15.29 eV.", "Up to 8 eV, the mean ε₂ of the transitions between bands has a local peak of 16 at 3.0 eV. For light polarised in the direction in which the crystal conducts best, the ε₂ of the transitions between bands is already over 1 at 0.3 eV, the lowest energy that is looked at, so no onset is given. A clear window, in which it stays under 1 just above the plasmon, is looked for only where the plasmon lies under 5 eV.", "At 633 nm, by axis, ε is −4.5 + 13i along a, −0.22 + 9.7i along b and 13 + 14i perpendicular to the ab plane. Depending on the polarisation, the reflectance runs from 42 to 54%, a contrast of 12 points.", "The absorption of a small sphere of it in water has no strong, clear peak between 0.5 and 5 eV, but rises to 55 μm² per μm³ by 5 eV. The sphere's plasmon needs ε₁ near −3.5 and a small ε₂.", "From 0.50 eV to 0.88 eV the crystal is hyperbolic: ε₁ is negative for one polarisation and positive for another, and in both larger in size than ε₂. The loss matters least at 0.68 eV, where ε is −48 + 33i along b and 20 + 13i nearly perpendicular to the ab plane. Its lower end is set by the positive ε₁, and just beyond it ε is 15 + 15i at 20° from c. Its upper end is set by the negative ε₁, and just beyond it ε is −36 + 36i at 7° from a."]}, "run_times": {"this_property": ["r²SCAN+rVV10 single point with independent-particle optics (6 atoms, 392 k-points, 196-point k-mesh for the optics, 98 bands, k·p interpolation between the k-points): 2.3 min on 4 vCPUs (Intel Xeon)."]}}